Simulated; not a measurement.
{"formula": "Y4BiS2", "space_group": "Cmcm", "property": "relaxed structure and formation energy", "method": {"name": "r²SCAN+rVV10", "program": "dft", "known_error": "On compounds with a large volume per atom in our tests, it missed measured formation enthalpies by 0.06 eV per atom and volumes by 1.7% on average. Its competing phases and elements may have used any of our builds. Put on one zero, their energies agreed within 0.13 meV per atom in nine of ten, but about one magnetic run in fifty ended in another state."}, "notes": ["A learned potential took the relaxation's first steps, and DFT finished it. No distortion of lower symmetry was looked for, except any that an order of spins or orbitals brings, so the crystal may be unstable against one.", "The values with spin–orbit coupling rest on a further run, with no atom moved. All the others leave it out.", "The hull is built from a list of measured and predicted phases of these elements, in the same method. Most of those were relaxed by a learned potential and then loosely by DFT, which in a few left the potential's cell as it was.", "In our tests the cohesive energies of 22 transition metals missed by 0.4 eV per atom on average, and a compound carries its elements' errors in proportion.", "Without spin–orbit coupling, which lowers free atoms of Tl, Pb, Bi and Po, the cohesive energy is too high.", "The states at the Fermi level are averaged over about 0.1 eV.", "A label such as Y1 counts that element's sites, in the structure's order.", "The formation energy is relative to hcp Y (ferromagnetic in r²SCAN+rVV10, unlike the real metal; the moments lower that metal by about 40 meV per Y atom), rhombohedral Bi and orthorhombic S₈.", "Our list of phases has no other structure of this formula, so none was compared."], "structure": {"cell": {"a": 4.073, "b": 12.892, "c": 13.323}, "sites": [["Y", "4a", 0, 0, 0], ["Y", "4c", 0, 0.4305, 0.25], ["Y", "8f", 0, 0.263, 0.6136], ["Bi", "4c", 0, 0.1108, 0.25], ["S", "8f", 0, 0.3682, 0.059]], "relaxed_in": "r²SCAN+rVV10", "before_relaxation": {"source": "a calculated one from the Alexandria database", "space_group": "Cmcm", "cell": {"a": 4.097, "b": 13.008, "c": 13.377}, "sites": [["Y", "4a", 0, 0, 0], ["Y", "4c", 0, 0.4299, 0.25], ["Y", "8f", 0, 0.2618, 0.6139], ["Bi", "4c", 0, 0.1102, 0.25], ["S", "8f", 0, 0.3683, 0.0586]]}}, "values": {"formation_energy_eV_per_atom": -1.658, "energy_above_hull_meV_per_atom": 4, "cohesive_energy_eV_per_atom": 5.38, "band_gap_eV": 0.0, "states_at_fermi_level_per_eV_per_atom": 0.31, "unenhanced_sommerfeld_coefficient_mJ_per_K2_per_mol_of_atoms": 0.73, "density_g_per_cm3": 5.97, "volume_Å3_per_atom": 24.98, "magnetic_order": "none", "formation_energy_with_spin_orbit_eV_per_atom": -1.649, "band_gap_with_spin_orbit_eV": 0.0, "states_at_fermi_level_with_spin_orbit_per_eV_per_atom": 0.31, "dimensions_of_bonding": 3, "is_polar": false, "nearest_neighbours_Å": {"Y–S": 2.67, "Y–Bi": 3.09}, "neighbours": {"Y1": "4 S at 2.77 Å and 2 Bi at 3.62 Å [YS₄ square, angles 85 to 95°]", "Y2": "2 S at 2.67 Å (145° apart), 2 Bi at 3.09 Å and 4 Y at 3.70 Å", "Y3": "3 S (1 at 2.67 and 2 at 2.75 Å), 2 Bi at 3.18 Å and 6 Y at 3.64 to 3.71 Å", "Bi": "8 Y (2 at 3.09, 4 at 3.18 and 2 at 3.62 Å) [1 more Y at 4.12 Å]", "S": "6 Y (2 at 2.67, 2 at 2.75 and 2 at 2.77 Å) [SY₆ octahedron, angles 85 to 96°]"}, "lowest_mixture_of_other_formulas": [{"formula": "Y6S5", "space_group": "C2/m", "share_of_atoms": 0.611, "formation_energy_eV_per_atom": -2.107, "structure_is_from": "Alexandria"}, {"formula": "Y5Bi3", "space_group": "Pnma", "share_of_atoms": 0.318, "formation_energy_eV_per_atom": -0.889, "structure_is_from": "the Materials Project"}, {"formula": "Y5Bi3S", "space_group": "P6_3/mcm", "share_of_atoms": 0.071, "formation_energy_eV_per_atom": -1.298, "structure_is_by_analogy": true}], "energy_above_that_mixture_meV_per_atom": 4}, "notes_on_the_results": {"notes": ["Through its 4 S, Y1 shares edges with 4 Y, and corners with 12 Y (Y–S–Y 94 to 179°). Through its 2 S, Y2 shares corners with 10 Y (Y–S–Y 86 to 167°). Through its 3 S, Y3 shares edges with 3 Y, and corners with 9 Y (Y–S–Y 86 to 179°). That count leaves out Bi.", "The relaxed crystal is itself among the listed phases, one from Alexandria.", "No lower state came from starting with parallel spins."]}, "run_times": {"relaxation_and_ground_state": ["The learned potential PET-MAD, first guess at the structure, which DFT may not use (14 atoms): 13 s on 4 vCPUs (Intel Xeon).", "r²SCAN+rVV10 single point, 5 runs (14 atoms): from 22 s (24 k-points, spin-polarised) to 69 s (288 k-points) on 4 vCPUs (Intel Xeon), summing to 2.9 min.", "r²SCAN+rVV10 relaxation (14 atoms, 108 k-points, 5 steps): 26 s on 4 vCPUs (Intel Xeon 6975P-C).", "r²SCAN+rVV10 single point with band energies (14 atoms, 180 k-points, bands at 124 k-points): 10 s on 16 vCPUs (AMD EPYC).", "r²SCAN+rVV10 single point with density of states (14 atoms, 96 k-points, 768-point k-mesh for the density of states): 11 s on 16 vCPUs (AMD EPYC).", "r²SCAN+rVV10+SOC single point with density of states (14 atoms, 96 k-points, 768-point k-mesh for the density of states): 64 s on 16 vCPUs (Intel Xeon).", "Together these used 37 vCPU-minutes."]}}